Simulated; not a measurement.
{"series": "Capture at the (+1/0) level of interstitials in wurtzite AlN", "what_changes": "the atom that is put in", "about": "These values are gathered from the members' own records, and the series may have further members that aren't given here. A pair of members is compared in the methods that have both. The methods disagree on it if two put it in opposite orders, each by more than any stated margin, and it's otherwise too close to tell if one is within that margin. Signs are counted likewise. A percentage is null where the mean size is within the margin. Agreement between methods doesn't show that they're right.", "quantities": [{"quantity": "the level above the valence band, in eV", "methods_and_checks": ["DFT, in supercells of 120 to 224 sites, with the screened hybrid HSE06, r²SCAN with 1/ε∞ of exact exchange (DD-r²SCAN), the middle-range hybrid HISS and plain r²SCAN. Each has its own band edges and its own curves, along the line between the two charges' minima. A small v is a vacancy. HSE06's levels passed their lab check, missing 55 measured ones, mostly in Si, Ge and GaN, by 0.13 eV on average (10% of the gap), while HISS's and r²SCAN's failed it. HSE06's differences within a host missed by 0.14 eV, nearly their own mean size, its only three in oxides were about 0.4 eV too shallow, and no gate oxide or silicon nitride was checked."], "members": [{"member": "C_i", "note": "Its own record has further notes.", "HSE06": 2.82, "DD-r²SCAN": 3.23, "HISS": 3.26, "r²SCAN": 2.22}, {"member": "N_i", "HSE06": 2.22, "DD-r²SCAN": 2.77, "HISS": 2.67, "r²SCAN": 1.7}, {"member": "O_i", "note": "Its own record has further notes. The search for starts, in HSE06 or r²SCAN, met a state well under its own lowest O_i(+1), at this charge or another, in which the host had rearranged further or another defect had formed. That state wasn't taken as a start.", "HSE06": 1.08, "DD-r²SCAN": 1.61, "HISS": 1.54, "r²SCAN": 0.54}, {"member": "Al_i", "HSE06": 5.03, "DD-r²SCAN": 5.6, "HISS": 5.65, "r²SCAN": 4.46}], "agreement": {"margin": 0.03, "all methods": {"on_each_member's_sign": {"agree": 4, "disagree": 0}, "on_each_pair's_order": {"agree": 6, "disagree": 0}}, "DD-r²SCAN against HSE06": {"on_each_member's_sign": {"agree": 4, "disagree": 0}, "on_each_pair's_order": {"agree": 6, "disagree": 0}, "mean_difference": 0.515, "mean_absolute_difference_as_percent_of_the_mean_size": 18.5, "mean_absolute_difference_in_changes_between_members_as_percent_of_their_mean_size": 4.0}, "HISS against HSE06": {"on_each_member's_sign": {"agree": 4, "disagree": 0}, "on_each_pair's_order": {"agree": 6, "disagree": 0}, "mean_difference": 0.492, "mean_absolute_difference_as_percent_of_the_mean_size": 17.7, "mean_absolute_difference_in_changes_between_members_as_percent_of_their_mean_size": 4.4}, "r²SCAN against HSE06": {"on_each_member's_sign": {"agree": 4, "disagree": 0}, "on_each_pair's_order": {"agree": 6, "disagree": 0}, "mean_difference": -0.558, "mean_absolute_difference_as_percent_of_the_mean_size": 20.0, "mean_absolute_difference_in_changes_between_members_as_percent_of_their_mean_size": 2.2}}}, {"quantity": "the mean of the two charges' relaxation energies, in eV", "methods_and_checks": ["DFT, in supercells of 120 to 224 sites, with the screened hybrid HSE06, r²SCAN with 1/ε∞ of exact exchange (DD-r²SCAN), the middle-range hybrid HISS and plain r²SCAN. Each has its own band edges and its own curves, along the line between the two charges' minima. A small v is a vacancy. These missed their lab check: 20 in HSE06, mostly in GaN, were too large by 0.17 eV on average (53% of their mean), as an offset and not a factor, though changes within a host were good to 28%."], "members": [{"member": "C_i", "note": "Its own record has further notes.", "HSE06": 1.07, "DD-r²SCAN": 1.11, "HISS": 1.14, "r²SCAN": 1.02}, {"member": "N_i", "HSE06": 1.27, "DD-r²SCAN": 1.33, "HISS": 1.36, "r²SCAN": 1.2}, {"member": "O_i", "note": "Its own record has further notes. HSE06's and r²SCAN's rest on an extended curve.", "HSE06": 1.39, "DD-r²SCAN": 1.47, "HISS": 1.53, "r²SCAN": 1.22}, {"member": "Al_i", "note": "r²SCAN's rests on an extended curve.", "HSE06": 0.92, "DD-r²SCAN": 1.04, "HISS": 1.05, "r²SCAN": 0.95}], "agreement": {"margin": 0.03, "all methods": {"on_each_member's_sign": {"agree": 4, "disagree": 0}, "on_each_pair's_order": {"agree": 5, "disagree": 0, "too_close_to_tell": 1}}, "DD-r²SCAN against HSE06": {"on_each_member's_sign": {"agree": 4, "disagree": 0}, "on_each_pair's_order": {"agree": 6, "disagree": 0}, "mean_difference": 0.075, "mean_absolute_difference_as_percent_of_the_mean_size": 6.5, "mean_absolute_difference_in_changes_between_members_as_percent_of_their_mean_size": 16.1}, "HISS against HSE06": {"on_each_member's_sign": {"agree": 4, "disagree": 0}, "on_each_pair's_order": {"agree": 6, "disagree": 0}, "mean_difference": 0.108, "mean_absolute_difference_as_percent_of_the_mean_size": 9.2, "mean_absolute_difference_in_changes_between_members_as_percent_of_their_mean_size": 15.5}, "r²SCAN against HSE06": {"on_each_member's_sign": {"agree": 4, "disagree": 0}, "on_each_pair's_order": {"agree": 5, "disagree": 0, "too_close_to_tell": 1}, "mean_difference": -0.065, "mean_absolute_difference_as_percent_of_the_mean_size": 6.9, "mean_absolute_difference_in_changes_between_members_as_percent_of_their_mean_size": 38.5}}}, {"quantity": "the classical barrier to capturing an electron, in eV, where the level is in the gap and the curves give one under 2.5", "methods_and_checks": ["DFT, in supercells of 120 to 224 sites, with the screened hybrid HSE06, r²SCAN with 1/ε∞ of exact exchange (DD-r²SCAN), the middle-range hybrid HISS and plain r²SCAN. Each has its own band edges and its own curves, along the line between the two charges' minima. A small v is a vacancy. These missed their lab check: half of 16 in HSE06 were 0.12 to 2.3 eV where the measured activation energy is under 0.09, so a high one doesn't show that the real capture is slow."], "members": [{"member": "C_i", "note": "Its own record has further notes.", "HSE06": 1.58, "HISS": 2.21, "r²SCAN": 1.58}, {"member": "N_i", "note": "HSE06's and r²SCAN's rest on an extended curve."}, {"member": "O_i", "note": "Its own record has further notes. HSE06's is not found, as the level stops moving."}, {"member": "Al_i", "HSE06": 0.04, "DD-r²SCAN": 0.0, "HISS": 0.0, "r²SCAN": 0.07}]}, {"quantity": "the classical barrier to capturing a hole, in eV, where the level is in the gap and the curves give one under 2.5", "methods_and_checks": ["DFT, in supercells of 120 to 224 sites, with the screened hybrid HSE06, r²SCAN with 1/ε∞ of exact exchange (DD-r²SCAN), the middle-range hybrid HISS and plain r²SCAN. Each has its own band edges and its own curves, along the line between the two charges' minima. A small v is a vacancy. These missed their lab check: half of 16 in HSE06 were 0.12 to 2.3 eV where the measured activation energy is under 0.09, so a high one doesn't show that the real capture is slow."], "members": [{"member": "C_i", "note": "Its own record has further notes. HSE06's, DD-r²SCAN's and r²SCAN's rest on an extended curve.", "HSE06": 0.75, "DD-r²SCAN": 1.13, "HISS": 1.04, "r²SCAN": 0.39}, {"member": "N_i", "r²SCAN": 0.07}, {"member": "O_i", "note": "Its own record has further notes. HSE06's rests on an extended curve.", "HSE06": 0.03, "DD-r²SCAN": 0.0, "HISS": 0.0}, {"member": "Al_i", "note": "HSE06's is over 2.5."}]}]}